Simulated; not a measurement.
{"formula": "ZrPt", "space_group": "Cmcm", "property": "relaxed structure and ground state", "method": {"name": "vdW-DF2", "program": "VASP 6.6.1", "in_general": "The crystal is relaxed with density functional theory in VASP, a plane-wave PAW code, using vdW-DF2, a nonlocal van der Waals functional, with spin. DFT starts from a learned potential's guess (PET-MAD or PET-OMat) where that lies near the starting structure, and from the starting structure too where the guess goes far. A few collinear magnetic orders are tried wherever a moment survives, and the relaxation keeps the starting symmetry unless such an order lowers it. All this is at 0 K, for perfectly ordered crystals, without zero-point energy, spin–orbit coupling or a Hubbard U. VASP gives the energies, forces and stresses, and our own optimiser moves the atoms and the cell, with the stress corrected for the finite cutoff."}, "structure": {"cell": {"a": 3.574, "b": 10.671, "c": 4.379}, "sites": [["Zr", "4c", 0, 0.141, 0.25], ["Pt", "4c", 0, 0.404, 0.25]], "relaxed_in": "vdW-DF2", "starting_structure": "a calculated one from the Materials Project", "before_relaxation": {"space_group": "Cmcm", "cell": {"a": 3.433, "b": 10.407, "c": 4.282}, "sites": [["Zr", "4c", 0, 0.1413, 0.25], ["Pt", "4c", 0, 0.4077, 0.25]]}}, "values": {"volume_Å3_per_atom": 20.88, "density_g_per_cm3": 11.39, "formation_energy_eV_per_atom": -1.151, "band_gap_eV": 0.0, "magnetic_order": "none"}, "notes_on_the_results": {"notes": ["Relaxed ZrPt: space group Cmcm, 4 atoms in the primitive cell, 20.88 Å³ per atom, 11.39 g/cm³", "Neighbours: Zr has 7 Pt (1 at 2.81, 4 at 2.87 and 2 at 3.10 Å) and 8 Zr (2 at 3.57, 4 at 3.66 and 2 at 3.72 Å). Pt has 7 Zr (1 at 2.81, 4 at 2.87 and 2 at 3.10 Å) and 2 Pt at 3.00 Å.", "Formation energy: −1.151 eV per atom, from hcp Zr (space group P6_3/mmc) and fcc Pt (space group Fm-3m).", "Magnetism: no moments. No lower state came from starting with parallel spins.", "Band gap (vdW-DF2): none, so it is a metal. The density of states at the Fermi level, averaged over about 0.1 eV, is 0.49 per eV per atom."]}, "run_times": {"this_calculation": ["VASP, vdW-DF2 single point, 3 runs (4 atoms, light settings): from 28 s (60 k-points, spin-polarised) to 92 s (270 k-points, spin-polarised) on 16 vCPUs, summing to 2.5 min.", "The learned potential PET-OMat, finite-difference Hessian to precondition DFT's relaxation, 2 runs (4 atoms): 9 to 11 s each on 4 vCPUs (AMD EPYC).", "VASP, vdW-DF2 relaxation, 2 runs (4 atoms): 3.1 min (240 k-points, 5 steps) and 7.5 min (1,344 k-points, 4 steps) on 16 vCPUs.", "VASP, vdW-DF2 single point with band energies (4 atoms, 540 k-points, bands at 238 k-points): 83 s on 16 vCPUs (Intel Xeon).", "Together these used 3.9 vCPU-hours."]}}